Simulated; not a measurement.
{"formula": "Y2(CN2)3", "space_group": "R-3c", "property": "large polarons", "method": {"name": "r²SCAN, by Fröhlich's model and Feynman's solution of it, from the band masses, the Born charges and the vibrations at Γ", "program": "dft", "known_error": "In our tests on six simple semiconductors and halides, the electrons' coupling lay within 20% of the value that follows from measurements in five (listed by Devreese, arXiv:cond-mat/0004497) and was half of it in CuCl (whose measured phonon we took from memory), and holes, edges of d or f bands and compounds of Pb, Bi or Po weren't tested."}, "notes": ["Masses are in electron masses, at the polar phonons' energy from each band edge, and α is the Fröhlich coupling. The model leaves out short-range forces, which can trap a carrier whatever its α.", "Here k is in the reciprocal vectors of the cell that is given.", "The remaining notes are on the crystal's structure and ground state.", "The gap in r²SCAN is typically 20 to 30% too narrow, by our tests."], "structure": {"cell": {"a": 6.451, "c": 29.738}, "sites": [["Y", "12c", 0, 0, 0.1635], ["C", "18e", 0.2926, 0, 0.25], ["N", "36f", 0.0065, 0.4143, 0.9553]], "relaxed_in": "r²SCAN", "starting_structure": "a calculated one from the Materials Project"}, "values": {"electron_frohlich_coupling": 3.15, "electron_polaron_binding_meV": 207, "electron_polaron_mass_m_e": null, "hole_frohlich_coupling": null, "hole_polaron_binding_meV": null, "hole_polaron_mass_m_e": null, "mean_longitudinal_polar_phonon_meV": 64}, "ground_state": {"method": "r²SCAN", "program": "dft", "energy_above_hull_meV_per_atom": 7, "magnetic_order": "none"}, "notes_on_the_results": {"notes": ["ε∞ is 3.50 and ε₀ is 8.27, and 1/ε∞ − 1/ε₀, as a mean over directions, is 0.166. The longitudinal polar modes that screen most lie between 50 and 265 meV. One mean stands for them only roughly.", "Electrons, at a point near k = (0.21, 0, 0.5): the conductivity mass is 1.5, and α uses ⟨√m⟩² = 1.5. Summed over the polar modes, α is 3.15, and with a mean phonon of 63 meV the length √(ħ/2mω) is 6.4 Å. The polaron is bound by 207 meV, and its mass is 3.2. With the band's anisotropy, the coupling adds to the polaron's mass, to first order, as α = 3.49 would in a round band. By direction and band, the masses run from about 0.68 to 2.8 or more, so one mass stands for them only roughly. The conductivity mass and the polaron's mass are unsure, since they depend on how the band is interpolated and averaged between the calculated directions. The band is no ellipsoid, and by a rough estimate its warping could change the polaron's mass by a tenth to a fifth. So the polaron's mass counts as no value.", "Holes, at a point near k = (0.14, 0.43, 1): the conductivity mass is 3.1, and α uses ⟨√m⟩² = 4.8. Summed over the polar modes, α is 5.72, and with a mean phonon of 63 meV the length √(ħ/2mω) is 3.6 Å. The polaron is bound by 397 meV, and its mass is 25. With the band's anisotropy, the coupling adds to the polaron's mass, to first order, as α = 6.99 would in a round band. By direction and band, the masses run from about 2.2 to 33 or more, so one mass stands for them only roughly. The polaron's binding and mass are unsure, since so strongly coupled a carrier may well trap itself and hop, which a large polaron's model doesn't describe. None of these numbers for the holes counts as a value, since in some directions their band turns back short of the energy at which its mass is fitted, so that the fitted masses jump from one direction to the next.", "Each band within 0.12 eV of an edge is calculated out to 0.4 Å⁻¹ from it, and interpolated smoothly between the calculated directions. The conductivity mass is from the carriers' mean squared speed in those bands, by Boltzmann's weights. Their kT is set to two fifths of the phonons' energy, so that a parabolic band's current would be carried at that energy.", "For the coupling and the range of masses, a band is taken as a parabola in each direction, which understates α and the polaron's mass where it flattens further out. Where it doesn't reach the phonons' energy, the parabola is fitted where it comes nearest to that, and is rough. In the coupling, a split-off band counts by its Boltzmann factor at 300 K, or is left out if it's over 0.04 eV away and flat in some direction. A polaron's mass is the conductivity mass times the factor that Feynman's whole solution gives for the ellipsoid that best fits its band.", "The remaining notes are on the crystal's structure and ground state.", "The crystal lies 7 meV per atom above another structure of this formula, one built by analogy with a form of Tm₂C₃N₆, in space group C2/m."]}, "run_times": {"this_property": ["r²SCAN DFPT Γ-point phonons, permittivity and Born charges with their ground state (22 atoms, 36 k-points, further k-points of its own for the field's response): 47 s on 16 vCPUs (Intel Xeon).", "r²SCAN single point with band energies, 2 runs (22 atoms, 36 k-points, bands at 197 k-points): 14 to 17 s each on 16 vCPUs (AMD EPYC).", "r²SCAN single point with band energies, 2 runs (22 atoms, 36 k-points, bands at 1 k-point): 7 to 8 s each on 4 vCPUs (AMD EPYC).", "Together these used 22 vCPU-minutes."]}}